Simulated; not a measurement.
{"step": "RuO3(OH)* → RuO4* + H*", "face": "RuAl(100)", "about": "Part of a network of reactions for the thermal atomic layer deposition of RuAl on itself. The slab was cut from the crystal at rev-vdW-DF2's lattice (a = 2.993 Å), and is 8.8 Å thick, with its lowest 57% of atoms held and Al outermost. In rev-vdW-DF2 it had the lowest surface energy of 8 endings of 5 low-index faces that aren't polar, each in its smallest cell, at chemical potentials midway between those of the film's equilibria with its two neighbouring solids. In rev-vdW-DF2's tests of this slab with Cl, CO and an adatom, a finer k-mesh than the energies' moved an energy of adsorption by up to 0.02 eV (0.9%), a wider cell (where the site was the same) by 0.02 eV (0.9%), and more held layers by 0.02 eV (1.2%), where the percentages are of those energies' mean size.", "method": "Plane-wave PAW DFT in our DFT code. rev-vdW-DF2 made the structures and vibrations, from starts that learned potentials proposed, and r²SCAN+rVV10, optB88-vdW and RPBE are single points on those structures. optB88-vdW is close kin to rev-vdW-DF2, so their agreement shows little, and RPBE has no dispersion, so it binds large fragments too weakly. A star marks what is adsorbed. Each fragment is alone in its cell on a clean face, where a film that grows is crowded and rough. Energies are electronic, with no zero-point energy unless they say so. The slab is Al48Ru36, with its lowest 48 atoms held, in a cell of 1.07 nm² by 25 Å, with a dipole correction. Its k-mesh is 2×2 shifted for structures and 3×3 for energies, which are extrapolated from a Gaussian smearing of 0.2 eV. Each energy had a search for lower electronic states. rev-vdW-DF2's also tested for a magnet, and the other methods have spin only where it found one. Wavenumbers are with the slab held still, so by the reduced mass the stretch of a bond to one of its atoms is too low, by up to about half where that atom is much the lighter. Reactants and products are each at their lowest found, and apart, from runs that aren't among those timed here. For a metal complex that any cycle doses, a whole silane, H2, O2, O3 and N2O, that is only among the forms in which it lands from the gas. Atoms count as bonded within 1.22 times the sum of their covalent radii plus 0.1 Å, and hollows of different stacking aren't told apart.", "search": "The learned potential PET-MAD began 18 scans and 40 guesses with the bonds half made, and refined the lowest, which it also tried at 24 other places. Another learned potential climbed from 32 copies of the lowest tops. DFT tried 3 of the lowest paths, and a lower one may exist. Moves between sites and conformers are taken to be faster than the step. One calculator jumped between all these structures, which is the likely cause of any warning on its trajectory's energy.", "known_errors": ["Against 15 barriers of small molecules on Ru, Rh, Ir and NiAl, derived from measurements (three are those of functionals that match molecular beams, one of them RPBE), the mean absolute error was 0.41 eV (46% of the mean size) in rev-vdW-DF2, 0.50 (55%) in r²SCAN+rVV10, 0.35 (39%) in optB88-vdW and 0.16 (18%) in RPBE. On average rev-vdW-DF2 put the 7 from the gas 0.56 eV (77%) too low, the 5 splittings on the surface 0.29 eV (31%) too low and the 3 recombinations 0.28 eV (22%) too high. In rev-vdW-DF2, 29 differences between them of over 0.2 eV (0.87 on average) were 58% off, and 86% had the right sign. So rev-vdW-DF2 missed our pass mark (0.2 eV and 25%, with differences under 50% off and 85% right in sign). RPBE met it. Trends between faces are barely tested. No measured case had a halogen, a precursor or a large ligand, or was on Mo or a silicide.", "In all 26 whole reactions that were checked against tabulated enthalpies (of metal halides, carbonyls and RuO₄), all four methods put the way from the gaseous precursor to the film too far uphill, by a mean 1.6 to 1.9 eV a molecule (47% to 57% of the mean size). Their spread doesn't show this error, and how it's shared among the steps is unknown.", "A random 162 steps were searched again on PET-MAD alone, about three times as hard and from another seed. In rev-vdW-DF2 its top was over 0.1 eV lower (about 14% of a typical barrier) in 24, and that much higher in 11. Only 10 of the lower ones were converged saddles that lead to the products, and those were at most 0.5 eV lower.", "As a test of the program alone, VASP made r²SCAN+rVV10 single points on the same structures for 1099 steps of smaller fragments without spin. Its barriers differed from our DFT code's by a mean 0.004 eV (0.6% of their mean size), and by at most 0.03."], "outcome": "The top is a saddle that was converged on DFT's forces, with a negative curvature along its mode. DFT relaxations from its two sides gave the structures before and after it. Those could stop at 0.05 eV/Å, so either may be a shelf and no true minimum.", "top_above_the_reactants_eV": {"rev-vdW-DF2": 1.39, "r²SCAN+rVV10": 1.65, "optB88-vdW": 1.32, "RPBE": 1.74, "range": "0.42 eV, 28% of their mean size (0.33 eV without RPBE)"}, "reaction_energy_eV": {"rev-vdW-DF2": 0.25, "r²SCAN+rVV10": 0.68, "optB88-vdW": 0.0, "RPBE": 0.54, "range": "0.68 eV, 185% of their mean size (0.68 eV without RPBE)", "signs": "too near zero to tell"}, "rates": {"about": "By transition-state theory, at kT/h over the highest in free energy of the top and the two sides, with no tunnelling, diffusion or count of equivalent paths. Where two fragments meet, a constant is per site, and is to be multiplied by both coverages. The adsorbate's atoms vibrate harmonically on a rigid slab, with imaginary modes and those under 50 cm⁻¹ raised to that, which understates the entropy of what is loosely bound.", "°C": [200, 300, 400], "forward": {"rev-vdW-DF2_zero_point_change_to_the_top_eV": -0.18, "rev-vdW-DF2_prefactor_over_the_top_at_300_°C_per_s": "1.9e+12", "log10_rate_constant_per_s": {"rev-vdW-DF2": [-0.6, 1.7, 3.3], "r²SCAN+rVV10": [-3.4, -0.6, 1.4], "optB88-vdW": [0.2, 2.3, 3.8], "RPBE": [-4.3, -1.4, 0.7], "range": [4.5, 3.7, 3.1], "range_without_RPBE": [3.6, 2.9, 2.4]}}, "backward": {"rev-vdW-DF2_zero_point_change_to_the_top_eV": -0.06, "rev-vdW-DF2_prefactor_over_the_top_at_300_°C_per_s": "1.4e+13", "log10_rate_constant_per_s": {"rev-vdW-DF2": [1.5, 3.6, 5.1], "r²SCAN+rVV10": [3.3, 5.1, 6.3], "optB88-vdW": [-0.3, 2.1, 3.8], "RPBE": [0.9, 3.1, 4.6], "range": [3.6, 3.0, 2.5], "range_without_RPBE": [3.6, 3.0, 2.5]}}}, "in_rev-vdW-DF2": {"apart": {"RuO3(OH)*": "Ru to 4 Al and 1 Ru; O to 1 Al (×4)", "RuO4*": "Ru to 2 Al and 2 Ru; O to 2 Al (×4)", "H*": "H to 1 Al"}, "along_the_path": {"before": {"eV_against_the_top_on_the_structures_mesh": -1.29, "parting_O2–H3_Å": 0.97, "bonded": "Ru to 2 Al and 1 Ru; O to 1 Al; O to 2 Al (×3)"}, "top": {"eV_against_the_top_on_the_structures_mesh": 0.0, "parting_O2–H3_Å": 1.4, "bonded": "Ru to 2 Al and 2 Ru; O to 1 Al; H to 2 Al and 1 Ru; O to 2 Al (×3)"}, "after": {"eV_against_the_top_on_the_structures_mesh": -0.66, "parting_O2–H3_Å": 2.42, "bonded": "Ru to 3 Al and 1 Ru; O to 1 Al; H to 1 Ru; O to 2 Al (×3)"}}, "at_the_top": {"bonds_to_the_slab_Å": {"Ru1–Al(s)": [2.27, 2.34], "Ru1–Ru(s)": [2.97, 3.15], "O2–Al(s)": [1.83], "H3–Al(s)": [1.94, 1.98], "H3–Ru(s)": [1.99], "O4–Al(s)": [1.84, 1.85], "O5–Al(s)": [1.82, 1.89], "O6–Al(s)": [1.84, 1.85]}, "own_bonds_Å": {"Ru1–O2": 2.13, "Ru1–O4": 2.15, "Ru1–O5": 2.11, "Ru1–O6": 2.12}, "bader_charge_e": -5.32, "bader_charges_e": {"Ru1": 0.34, "O2": -1.23, "H3": -0.02, "O4": -1.47, "O5": -1.46, "O6": -1.47}, "work_function_eV": {"clean": 3.36, "with_it": 4.69}, "d_band_centre_of_the_bonded_atoms_when_clean_eV": -1.24, "largest_move_of_a_slab_atom_Å": 0.64, "wavenumbers_cm-1": "1310i 121 168 194 241 293 302 350 386 435 454 456 476 484 503 506 990 1116", "structure_Å": "Ru1 0.00 0.00 1.43; O2 2.07 0.48 1.59; H3 2.87 -0.28 0.73; O4 0.36 -2.11 1.42; O5 -0.57 2.03 1.50; O6 -2.08 -0.39 1.46; Ru(s) -0.90 -1.16 -1.35; Ru(s) 0.57 1.03 -1.29; Al(s) -1.78 1.10 0.40; Al(s) 1.30 -1.27 0.07; Al(s) 2.58 1.56 0.20; Ru(s) 3.19 -0.49 -1.22; Al(s) -0.48 -3.21 0.20; Al(s) 0.14 3.09 0.19; Al(s) -2.88 -1.49 0.23"}}, "doubts": ["Some of these results are doubtful; see the notes after them."], "notes_on_the_results": {"doubts": ["RuO4* moves an atom of the slab by 0.77 Å, so it doesn't simply lie on the face as that was cut."]}, "run_times": ["a search for a fragment's poses with the learned potential PET-MAD (90 atoms): 617 s on 16 vCPUs (AMD EPYC).", "a search for a step's saddles with the learned potential PET-MAD (90 atoms): 653 s on 16 vCPUs (AMD EPYC).", "rev-vdW-DF2 search for a saddle and its ends in our DFT code, with the learned potential PET-MAD choosing the steps, 2 runs (90 atoms): 490 to 1,265 s each on 16 vCPUs (AMD EPYC).", "rev-vdW-DF2 relaxation of a slab in our DFT code (84 atoms): 28 s on 16 vCPUs (AMD EPYC).", "rev-vdW-DF2 single point on a slab in our DFT code, with a search for lower electronic states, 3 runs (84 to 90 atoms): 19 to 287 s each on 16 vCPUs (AMD EPYC).", "r²SCAN+rVV10 single point on a slab in our DFT code, with a search for lower electronic states, 2 runs (84 to 90 atoms): 89 to 219 s each on 16 vCPUs (AMD EPYC).", "optB88-vdW single point on a slab in our DFT code, with a search for lower electronic states, 2 runs (84 to 90 atoms): 42 to 67 s each on 16 vCPUs (AMD EPYC).", "RPBE single point on a slab in our DFT code, with a search for lower electronic states, 2 runs (84 to 90 atoms): 21 to 41 s each on 16 vCPUs (AMD EPYC).", "searches for saddles and their ends with a learned potential, and not DFT (90 atoms): 15 s on one shared H100.", "rev-vdW-DF2 force constants of an adsorbate by finite differences in our DFT code (90 atoms): 1,129 s on 16 vCPUs (AMD EPYC)."]}